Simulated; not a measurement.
{"material": "amorphous Zr₇₀Si₃₀ oxide", "family": "amorphous high-κ oxides", "design": {"base": "Zr", "second": "Si", "second_percent": 30, "third": null, "third_percent": 0, "fourth": null, "fourth_percent": 0, "nitrogen": 0}, "nominal_atomic_percent": {"O": 66.67, "Si": 10.0, "Zr": 23.33}, "method": "One cell of this glass, which learned potentials quenched from the melt and DFT then relaxed. One cell's values scatter about the glass's. Springs kept the hot anions from pairing. So fast a quench leaves more disorder than a real glass has, and the composition may really crystallise or unmix. VASP then calculated the cells in r²SCAN+rVV10 at one k-point, without spin. A cell counts as relaxed if no force is over 0.15 eV/Å. A learned potential proposes how the ions follow a strain or a field, and directions in which it slides are pinned. That can leave one cell's modulus a fifth too high. The moduli are Voigt's averages, an upper bound. Neighbours are counted within 1.32 times the cation's usual distance to its three nearest anions, and their means are over the cations. The mean bond length averages each kind of bond's median. The formation energy is from the elements' crystals and molecules, whose runs had their own cutoff and k-meshes, with no correction. The electrons' responses are plain r²SCAN's. The spectrum is of independent electrons on a finer mesh, with the empty bands raised by HSE06's shift. Tauc's line is fitted where α is 30,000 to 200,000 per cm, and no gap is given where it ends well below the cells' lowest transitions. The index is at 633 nm, from ε∞ in a finite field, with that spectrum's dispersion.", "check_against_measurements": {"summary": "Against measurements on dense films and bulk glasses of oxides and oxynitrides, this method's mean error, and its root-mean-square error in a change, were: density 1% low and 5% (45 cases); Young's modulus 18% low and 21% (29 cases); index 1% high and 3% (34 cases); dielectric constant κ 3% low and 37% (76 cases); Tauc gap 13% low and 23% (31 cases, and 1 with no value). Over amorphous materials of all sorts, they were 1% high and 2% for 50 bond lengths, and 1% high and 13% for 53 coordination numbers. No formation energy or thermal conductivity was compared.", "properties": {"density": {"bar": "met", "least_change_taken_as_resolved": "12%"}, "Young's modulus": {"bar": "missed, with an error in a change of 21% (23% among films), against a bar of 11% and 64% for predicting no change", "least_change_taken_as_resolved": "26%"}, "refractive index": {"bar": "missed, with an error in a change of 4.1% among films, against a bar of 3.5% and 19% for predicting no change", "least_change_taken_as_resolved": "7%"}, "dielectric constant κ": {"bar": "missed, with an error in a change of 37% (45% among films), against a bar of 15% and 90% for predicting no change", "least_change_taken_as_resolved": "57%"}, "Tauc gap": {"bar": "missed, with an error in a change of 23%, against a bar of 9% and 39% for predicting no change", "least_change_taken_as_resolved": "26%"}, "mean bond length": {"bar": "missed, with an error in a change of 2.7% among films, against a bar of 2% and 22% for predicting no change", "least_change_taken_as_resolved": "4%"}, "mean coordination number": {"bar": "missed, with an error in a change of 13% (15% among films), against a bar of 10% and 69% for predicting no change", "least_change_taken_as_resolved": "17%"}}}, "known_limit": "In the comparison with measurements, five of nine films with much La or Zr had a calculated κ of 1.6 to 1.8 times the measured one, though two of LaLuO₃ had a third too little. So a rise in κ that comes from adding either may not be real.", "atoms_in_the_cell": {"O": 68, "Si": 10, "Zr": 24}, "density_g_per_cm3": 4.416, "youngs_modulus_gpa": 84.44, "mean_coordination": 5.559, "mean_bond_length_angstrom": 2.01, "formation_energy_ev_per_atom": -3.413, "bulk_modulus_gpa": 69.333, "shear_modulus_gpa": 32.552, "failures": [], "structure_from_the_learned_potential": {"cubic_cell_side_angstrom": 11.011, "positions_angstrom": {"O": [[3.529, 4.036, 1.005], [5.164, 6.505, 1.459], [10.337, 2.426, 10.363], [4.636, 4.894, 9.592], [2.91, 0.003, 10.995], [9.761, 0.871, 8.464], [2.408, 6.71, 1.069], [5.057, 10.631, 7.808], [8.605, 8.634, 9.581], [1.425, 0.79, 9.074], [9.566, 7.285, 4.978], [3.362, 6.147, 3.412], [5.274, 1.564, 0.408], [9.39, 6.275, 8.843], [10.472, 5.873, 2.742], [10.593, 3.236, 4.658], [10.857, 8.079, 1.733], [1.589, 8.464, 4.102], [9.58, 3.322, 1.789], [5.688, 4.42, 7.132], [8.5, 5.082, 6.505], [1.526, 1.511, 4.205], [8.672, 1.25, 5.316], [3.634, 5.749, 7.249], [4.095, 2.007, 9.113], [5.942, 6.058, 3.925], [4.242, 7.701, 10.381], [6.45, 6.958, 6.554], [3.277, 3.44, 3.849], [3.56, 2.489, 6.262], [7.399, 1.413, 2.54], [2.733, 10.302, 5.369], [1.187, 5.356, 4.675], [10.477, 1.057, 2.943], [6.959, 6.41, 9.741], [10.837, 5.719, 6.768], [4.759, 8.885, 4.519], [9.898, 3.723, 8.148], [8.269, 4.418, 4.111], [9.508, 9.693, 3.729], [8.816, 10.407, 0.889], [7.241, 1.6, 7.549], [0.685, 1.875, 6.59], [2.129, 9.316, 9.287], [4.137, 0.685, 3.15], [6.579, 3.019, 9.494], [5.799, 3.484, 4.355], [1.696, 6.219, 9.283], [9.01, 6.676, 0.387], [1.435, 10.634, 2.44], [1.789, 4.006, 7.289], [7.617, 10.108, 6.762], [0.18, 10.059, 5.849], [6.258, 4.098, 1.613], [6.06, 0.594, 5.381], [2.145, 3.327, 9.739], [3.875, 8.614, 1.997], [8.53, 4.113, 10.566], [6.391, 9.537, 2.018], [1.771, 8.101, 6.697], [7.762, 0.811, 10.18], [0.158, 10.335, 10.843], [5.642, 10.314, 10.335], [7.206, 8.595, 4.603], [1.663, 2.093, 1.453], [4.717, 8.203, 7.792], [8.384, 7.548, 2.682], [0.162, 4.767, 0.262]], "Si": [[9.597, 5.241, 7.662], [1.614, 10.589, 10.105], [8.467, 7.059, 9.908], [1.545, 9.231, 5.611], [9.662, 6.966, 1.828], [9.955, 3.711, 0.297], [7.438, 0.626, 6.244], [8.724, 8.339, 4.136], [1.124, 1.238, 2.653], [3.909, 7.393, 0.906]], "Zr": [[6.374, 4.548, 10.788], [5.904, 9.082, 6.287], [10.708, 0.853, 5.277], [4.64, 1.911, 4.672], [4.135, 9.426, 9.302], [5.842, 7.954, 3.053], [6.7, 5.061, 5.474], [4.672, 4.673, 2.809], [3.811, 3.683, 7.936], [8.504, 2.478, 9.102], [10.033, 5.281, 4.783], [9.312, 10.488, 9.869], [8.723, 2.586, 3.354], [3.279, 9.983, 3.449], [1.738, 3.358, 5.223], [1.729, 6.263, 7.37], [2.053, 5.055, 10.824], [0.618, 2.444, 8.544], [6.745, 0.193, 1.105], [3.368, 2.069, 0.156], [1.579, 6.702, 3.136], [10.425, 10.041, 1.979], [5.814, 0.983, 9.144], [5.37, 6.341, 8.181]]}}, "structure_relaxed_by_dft": {"cubic_cell_side_angstrom": 11.019, "positions_angstrom": {"O": [[3.662, 4.025, 0.95], [5.226, 6.375, 1.333], [10.268, 2.381, 10.467], [4.649, 4.955, 9.589], [2.994, 10.971, 10.873], [9.768, 0.94, 8.494], [2.452, 6.677, 0.991], [4.953, 10.732, 7.886], [8.628, 8.664, 9.636], [1.402, 0.727, 9.063], [9.634, 7.297, 5.005], [3.37, 6.16, 3.312], [5.304, 1.528, 0.37], [9.456, 6.312, 8.89], [10.502, 5.841, 2.759], [10.754, 3.314, 4.768], [10.897, 8.068, 1.803], [1.644, 8.486, 4.079], [9.361, 3.264, 1.882], [5.625, 4.461, 7.124], [8.464, 5.076, 6.638], [1.681, 1.563, 4.197], [8.632, 1.232, 5.447], [3.597, 5.87, 7.315], [4.113, 2.096, 9.116], [5.912, 5.964, 3.904], [4.307, 7.655, 10.296], [6.423, 6.982, 6.557], [3.363, 3.486, 3.892], [3.607, 2.518, 6.281], [7.171, 1.199, 2.604], [2.857, 10.26, 5.354], [1.251, 5.45, 4.695], [10.672, 0.998, 2.902], [6.995, 6.411, 9.747], [10.838, 5.699, 6.781], [4.822, 8.818, 4.44], [9.937, 3.743, 8.246], [8.254, 4.559, 4.213], [9.473, 9.669, 3.662], [8.876, 10.442, 0.883], [7.197, 1.607, 7.629], [0.712, 1.89, 6.58], [2.101, 9.215, 9.309], [4.177, 0.629, 3.14], [6.554, 3.098, 9.533], [5.929, 3.335, 4.284], [1.544, 6.151, 9.3], [9.033, 6.7, 0.416], [1.594, 10.599, 2.388], [1.816, 4.073, 7.289], [7.56, 10.1, 6.873], [0.232, 10.286, 5.589], [6.434, 4.028, 1.694], [6.019, 0.509, 5.473], [2.099, 3.308, 9.753], [3.976, 8.534, 1.924], [8.504, 4.143, 10.636], [6.512, 9.329, 1.882], [1.582, 8.202, 6.682], [7.765, 0.825, 10.204], [0.19, 10.319, 10.876], [5.68, 10.284, 10.343], [7.225, 8.567, 4.626], [1.798, 2.065, 1.443], [4.714, 8.297, 7.755], [8.389, 7.456, 2.739], [0.12, 4.677, 0.421]], "Si": [[9.621, 5.247, 7.724], [1.62, 10.531, 10.086], [8.504, 7.083, 9.939], [1.529, 9.336, 5.557], [9.692, 6.959, 1.862], [9.884, 3.647, 0.421], [7.425, 0.618, 6.334], [8.749, 8.319, 4.162], [1.297, 1.193, 2.664], [3.97, 7.32, 0.822]], "Zr": [[6.322, 4.621, 10.779], [5.871, 9.157, 6.247], [10.61, 1.09, 5.109], [4.618, 1.828, 4.686], [4.121, 9.476, 9.326], [5.931, 7.859, 3.021], [6.706, 5.141, 5.567], [4.596, 4.665, 2.803], [3.801, 3.738, 7.933], [8.496, 2.515, 9.168], [10.066, 5.258, 4.804], [9.358, 10.525, 9.884], [7.688, 3.051, 2.931], [3.349, 9.896, 3.406], [1.766, 3.398, 5.272], [1.678, 6.354, 7.38], [1.956, 5.014, 10.834], [0.594, 2.385, 8.505], [6.779, 0.04, 1.049], [3.409, 2.056, 0.117], [1.544, 6.734, 3.116], [10.489, 10.098, 2.01], [5.806, 1.018, 9.187], [5.329, 6.446, 8.216]]}}, "run_times": ["melt and quench on the learned potential PET-MAD-S 1.6 (with VASP's single points, to correct its pressure), 6 runs (99 to 102 atoms): 3,998 to 4,612 s each on 4 vCPUs (AMD EPYC).", "r²SCAN+rVV10 relaxation in VASP, 6 runs (99 to 102 atoms): 288 to 1,504 s each on 16 vCPUs (AMD EPYC, Intel Xeon).", "r²SCAN response to a field in VASP, 4 runs (99 to 102 atoms): 1,704 to 2,581 s each on 16 vCPUs (AMD EPYC).", "r²SCAN+rVV10 force constants in VASP, 4 runs (99 to 102 atoms): 571 to 678 s each on 16 vCPUs (AMD EPYC).", "r²SCAN+rVV10 elastic constants in VASP, 6 runs (99 to 102 atoms): 639 to 1,231 s each on 16 vCPUs (AMD EPYC, Intel Xeon).", "HSE06 levels in VASP, 4 runs (99 to 102 atoms): 125 to 313 s each on 16 vCPUs (AMD EPYC, Intel Xeon).", "r²SCAN optical spectrum in VASP, 4 runs (99 to 102 atoms): 603 to 833 s each on 16 vCPUs (AMD EPYC)."]}